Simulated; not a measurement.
{"formula": "TiCo6As4", "space_group": "P-6m2", "property": "orbital make-up of the electronic states", "method": {"name": "r²SCAN, with Löwdin's projections of the states", "program": "our DFT code", "known_error": "In our tests on 61 crystals, our DFT code and VASP agreed within 0.05 eV on a centre and 1 point on a share nine times in ten, but another choice of orbitals often changes a share by 10 to 60% of itself, and typically moves a centre by 0.1 eV, or by 0.3 for an early metal's d and 0.7 for a metal's p."}, "notes": ["Our DFT code projects the states on free atoms' orbitals, made orthogonal by Löwdin's method, and our own script averages over energy, so counts and shares are approximate.", "A shell's centre is the mean energy of the middle 80% of its filled states, over all its element's atoms, and its marks are the means around their 10% and 90% points. Its count includes its share of the bonds, so a formally empty shell has one too.", "Energies are from the Fermi level, and states are counted down to −12 eV, or −17 for Ti 3d, As 4s and As 4p. A shell may have gaps between its marks, so its centre is a mean and needn't be a level. Weight in a distant band can pull a mark far out, and the centre too.", "Densities of states are of both spins, and are converged to about 5%, except beside narrow peaks and in dips. Those at the Fermi level are averaged over about 0.1 eV, so beside a steep edge they take in its tail.", "The rest of the states lies in shells that aren't named, such as most elements' outer s, or in no orbital, as between the atoms. Most metals' empty p shells aren't projected on, so their neighbours' counts and shares take in part of that weight.", "The remaining notes are on the crystal's structure and ground state.", "r²SCAN puts the magnetic metals Cr, Fe and Co too low in energy beside many of their compounds, so one that has been made can seem unstable, most of all where that element is among its competing phases.", "r²SCAN can give a metal moments that are too large, or that the real one lacks, and can choose the wrong order."], "values": {"filled_shells": {"Ti 3d": {"electrons_per_atom": 2.9, "centre_eV": -2.22, "lower_mark_eV": -6.2, "upper_mark_eV": -0.3}, "Co 3d": {"electrons_per_atom": 7.9, "centre_eV": -2.16, "lower_mark_eV": -4.5, "upper_mark_eV": -0.8}, "As 4s": {"electrons_per_atom": 1.6, "centre_eV": -12.83, "lower_mark_eV": -14.1, "upper_mark_eV": -8.7}, "As 4p": {"electrons_per_atom": 3.7, "centre_eV": -5.31, "lower_mark_eV": -7.5, "upper_mark_eV": -2.5}}, "states_at_the_fermi_level_per_eV_per_atom": 0.41, "mean_states_per_eV_per_atom_in_ranges_from_the_fermi_level": {"−1.5 to 0 eV": 1.11, "−0.3 to 0 eV": 0.47, "0 to 0.3 eV": 0.57, "0 to 1.5 eV": 0.76}, "shares_at_the_fermi_level_percent": {"Co 3d": 61, "Ti 3d": 24, "As 4p": 11, "As 4s": 1, "the rest": 3}, "states_at_the_fermi_level_per_eV_per_atom_of_its_element": {"Ti 3d": 1.07, "Co 3d": 0.45, "As 4s": 0.013, "As 4p": 0.12}}, "structure": {"cell": {"a": 6.755, "c": 3.508}, "sites": [["Ti", "1a", 0, 0, 0], ["Co", "3j", 0.5353, 0.4647, 0], ["Co", "3k", 0.2, 0.8, 0.5], ["As", "1c", "1/3", "2/3", 0], ["As", "3k", 0.8172, 0.1828, 0.5]], "relaxed_in": "r²SCAN", "starting_structure": "a calculated one from the Alexandria database"}, "ground_state": {"method": "r²SCAN", "program": "our DFT code", "energy_above_hull_meV_per_atom": 124, "magnetic_order": "ferromagnetic"}, "notes_on_the_results": {"notes": ["Within 1.5 eV of the Fermi level the density of states, per eV and atom and averaged over about 0.1 eV, is highest (1.98) at −1.30 eV. It stays above half of that from −2.78 to −0.83 eV, which reaches beyond those 1.5 eV. Within 1.5 eV of the Fermi level it is lowest (0.41) at −0.05 eV."]}, "run_times": {"this_property": ["Our DFT code, r²SCAN single point with density of states (11 atoms, 360 k-points, 2,299-point k-mesh for the density of states, spin-polarised): 62 s on 16 vCPUs (AMD EPYC)."]}}